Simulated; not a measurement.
{"formula": "Ag7Zr6F31", "space_group": "R-3", "property": "Raman spectrum", "method": {"name": "harmonic modes at Γ, from force constants, Born charges and Raman tensors by perturbation theory in r²SCAN, with Placzek's formula for a powder's areas at 532 nm and 300 K, off resonance", "program": "The DFT code, with our own scripts for the modes, their symmetries and their areas", "known_error": "In our tests on 40 insulators, half of 110 measured Raman lines were met within 1.4%, and nine in ten within 7%; none of those crystals had an imaginary mode at Γ."}, "notes": ["Strongest means of largest area. Widths aren't calculated, and a narrow line may stand taller.", "Only a few kinds of bond are examined in naming a mode's motion, so it may also stretch others.", "An imaginary frequency means that in r²SCAN the crystal would distort along that vibration.", "The remaining notes are on the crystal's structure and ground state.", "r²SCAN puts Cu's and Ag's filled d levels too high, so such a compound's gap is typically 1 to 2 eV too narrow, and can close."], "caution": "Some of these results are doubtful; see the notes after them.", "structure": {"cell": {"a": 13.959, "c": 9.751}, "sites": [["Ag", "3a", 0, 0, 0], ["Ag", "18f", 0.0287, 0.4453, 0.6568], ["Zr", "18f", 0.0541, 0.8661, 0.3292], ["F", "3b", 0, 0, 0.5], ["F", "18f", 0.0229, 0.4475, 0.9261], ["F", "18f", 0.0363, 0.9108, 0.7174], ["F", "18f", 0.0413, 0.429, 0.4032], ["F", "18f", 0.048, 0.2104, 0.4976], ["F", "18f", 0.0547, 0.8752, 0.1175]], "relaxed_in": "r²SCAN", "starting_structure": "a measured one from the Crystallography Open Database"}, "values": {"lines_allowed_by_symmetry": 42, "strongest_line_cm-1": null, "strongest_line_percent_of_area": null, "strongest_line_efficiency_1e-9_per_cm_per_sr": null, "total_efficiency_1e-9_per_cm_per_sr": null, "lines": [{"frequency_cm-1": 61, "symmetry": "Eg", "area_percent_of_strongest": null, "kinetic_energy_and_motion": "Ag 85%"}, {"frequency_cm-1": 65, "symmetry": "Ag", "area_percent_of_strongest": null, "kinetic_energy_and_motion": "Ag 88%"}, {"frequency_cm-1": 74, "symmetry": "Ag", "area_percent_of_strongest": null, "kinetic_energy_and_motion": "Ag 94%"}, {"frequency_cm-1": 79, "symmetry": "Eg", "area_percent_of_strongest": null, "kinetic_energy_and_motion": "Ag 77%"}, {"frequency_cm-1": 84, "symmetry": "Ag", "area_percent_of_strongest": null, "kinetic_energy_and_motion": "Ag 91%"}, {"frequency_cm-1": 86, "symmetry": "Eg", "area_percent_of_strongest": null, "kinetic_energy_and_motion": "Ag 80%"}, {"frequency_cm-1": 111, "symmetry": "Eg", "area_percent_of_strongest": null, "kinetic_energy_and_motion": "F 69%, Ag 20%"}, {"frequency_cm-1": 128, "symmetry": "Eg", "area_percent_of_strongest": null, "kinetic_energy_and_motion": "F 68%, Zr 17%"}, {"frequency_cm-1": 131, "symmetry": "Ag", "area_percent_of_strongest": null, "kinetic_energy_and_motion": "F 58%, Zr 33%"}, {"frequency_cm-1": 148, "symmetry": "Ag", "area_percent_of_strongest": null, "kinetic_energy_and_motion": "F 92%"}, {"frequency_cm-1": 157, "symmetry": "Eg", "area_percent_of_strongest": null, "kinetic_energy_and_motion": "F 55%, Zr 30%"}, {"frequency_cm-1": 161, "symmetry": "Ag", "area_percent_of_strongest": null, "kinetic_energy_and_motion": "F 78%"}, {"frequency_cm-1": 167, "symmetry": "Eg", "area_percent_of_strongest": null, "kinetic_energy_and_motion": "F 74%, Zr 24%"}, {"frequency_cm-1": 184, "symmetry": "Ag", "area_percent_of_strongest": null, "kinetic_energy_and_motion": "F 75%, Zr 20%"}, {"frequency_cm-1": 202, "symmetry": "Eg", "area_percent_of_strongest": null, "kinetic_energy_and_motion": "F 66%, Zr 32%"}, {"frequency_cm-1": 214, "symmetry": "Eg", "area_percent_of_strongest": null, "kinetic_energy_and_motion": "F 75%, Zr 23%"}, {"frequency_cm-1": 223, "symmetry": "Ag", "area_percent_of_strongest": null, "kinetic_energy_and_motion": "F 63%, Zr 36%"}, {"frequency_cm-1": 235, "symmetry": "Eg", "area_percent_of_strongest": null, "kinetic_energy_and_motion": "F 78%, Zr 21%"}, {"frequency_cm-1": 236, "symmetry": "Ag", "area_percent_of_strongest": null, "kinetic_energy_and_motion": "F 70%, Zr 28%"}, {"frequency_cm-1": 256, "symmetry": "Eg", "area_percent_of_strongest": null, "kinetic_energy_and_motion": "F 81%, Zr 19%"}, {"frequency_cm-1": 258, "symmetry": "Ag", "area_percent_of_strongest": null, "kinetic_energy_and_motion": "F 92%"}, {"frequency_cm-1": 266, "symmetry": "Eg", "area_percent_of_strongest": null, "kinetic_energy_and_motion": "F 91%"}, {"frequency_cm-1": 274, "symmetry": "Ag", "area_percent_of_strongest": null, "kinetic_energy_and_motion": "F 77%, Zr 22%"}, {"frequency_cm-1": 281, "symmetry": "Ag", "area_percent_of_strongest": null, "kinetic_energy_and_motion": "F 68%, Zr 31%"}, {"frequency_cm-1": 301, "symmetry": "Ag", "area_percent_of_strongest": null, "kinetic_energy_and_motion": "F 86%"}, {"frequency_cm-1": 305, "symmetry": "Eg", "area_percent_of_strongest": null, "kinetic_energy_and_motion": "F 90%"}, {"frequency_cm-1": 333, "symmetry": "Eg", "area_percent_of_strongest": null, "kinetic_energy_and_motion": "F 95%"}, {"frequency_cm-1": 335, "symmetry": "Ag", "area_percent_of_strongest": null, "kinetic_energy_and_motion": "F 94%"}, {"frequency_cm-1": 355, "symmetry": "Ag", "area_percent_of_strongest": null, "kinetic_energy_and_motion": "F 98%"}, {"frequency_cm-1": 358, "symmetry": "Eg", "area_percent_of_strongest": null, "kinetic_energy_and_motion": "F 88%"}, {"frequency_cm-1": 370, "symmetry": "Eg", "area_percent_of_strongest": null, "kinetic_energy_and_motion": "F 75%, Zr 24%; stretches Zr–F"}, {"frequency_cm-1": 378, "symmetry": "Ag", "area_percent_of_strongest": null, "kinetic_energy_and_motion": "F 93%; stretches Zr–F"}, {"frequency_cm-1": 380, "symmetry": "Ag", "area_percent_of_strongest": null, "kinetic_energy_and_motion": "F 77%, Zr 23%; stretches Zr–F"}, {"frequency_cm-1": 387, "symmetry": "Eg", "area_percent_of_strongest": null, "kinetic_energy_and_motion": "F 98%; stretches Zr–F"}, {"frequency_cm-1": 407, "symmetry": "Ag", "area_percent_of_strongest": null, "kinetic_energy_and_motion": "F 87%; stretches Zr–F"}, {"frequency_cm-1": 408, "symmetry": "Eg", "area_percent_of_strongest": null, "kinetic_energy_and_motion": "F 83%, Zr 17%; stretches Zr–F"}, {"frequency_cm-1": 433, "symmetry": "Eg", "area_percent_of_strongest": null, "kinetic_energy_and_motion": "F 92%; stretches Zr–F"}, {"frequency_cm-1": 448, "symmetry": "Ag", "area_percent_of_strongest": null, "kinetic_energy_and_motion": "F 94%; stretches Zr–F"}, {"frequency_cm-1": 451, "symmetry": "Eg", "area_percent_of_strongest": null, "kinetic_energy_and_motion": "F 91%; stretches Zr–F"}, {"frequency_cm-1": 451, "symmetry": "Ag", "area_percent_of_strongest": null, "kinetic_energy_and_motion": "F 93%; stretches Zr–F"}, {"frequency_cm-1": 512, "symmetry": "Ag", "area_percent_of_strongest": null, "kinetic_energy_and_motion": "F 84%, Zr 15%; stretches Zr–F"}, {"frequency_cm-1": 577, "symmetry": "Eg", "area_percent_of_strongest": null, "kinetic_energy_and_motion": "F 97%; stretches Zr–F"}], "optical_modes_by_where_symmetry_allows_them": {"Raman": "21Ag + 21Eg", "infrared": "22Au + 22Eu"}, "mean_electronic_permittivity": 2.93}, "ground_state": {"method": "r²SCAN", "program": "dft", "energy_above_hull_meV_per_atom": 0, "magnetic_order": "none"}, "notes_on_the_results": {"notes": ["By the unsettled areas, the line of largest area, at 512 cm⁻¹ and of symmetry Ag, has an efficiency of 69.5 × 10⁻⁹ per cm and steradian, and 44% of the area of all the lines. Together, they have 158 × 10⁻⁹ per cm and steradian.", "No strongest line or area counts as a value, since the structure is unstable as calculated.", "In the vibration at 512 cm⁻¹, with the largest move of an atom taken as 0.1 Å, the first-order changes of length include −0.03 to +0.12 Å for Zr–F (2.06 to 2.20 Å long, and changing most at 2.07).", "For the three strongest lines by the unsettled areas, the sites with at least 15% of the kinetic energy are: F6 (36%), F4 (35%) and Zr (15%) in the Ag line at 512 cm⁻¹; F6 (29%), F4 (20%) and F3 (16%) in the Eg line at 305 cm⁻¹; F6 (43%), F2 (27%) and F3 (16%) in the Eg line at 387 cm⁻¹. An element's sites are numbered in the structure's order.", "An imaginary mode, Eu at 114i cm⁻¹, isn't Raman-active, and so isn't among the lines.", "Its harmonic spectrum, by frozen waves, has a mode of 114i cm⁻¹ at Γ, so the crystal may distort at 0 K, and all of this is for the undistorted structure."]}, "run_times": {"this_property": ["r²SCAN DFPT Γ-point phonons, permittivity and Born charges with their ground state (44 atoms, 3×3×3 k-mesh, further k-points of its own for the field's response): 3.8 min on 16 vCPUs (AMD EPYC).", "r²SCAN DFPT Raman tensors and χ⁽²⁾ with their ground state (44 atoms, 2×2×2 k-mesh, 3×3×3 k-mesh for the density and further k-points of its own for the field's response): 9.2 min on 16 vCPUs (Intel Xeon).", "Together these used 3.5 vCPU-hours."]}}